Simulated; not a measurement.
{"title": "Si in place of In, by its depth in InP(110)", "sort": "surface segregation", "process": "epitaxy on InP from the vapour, or its doping, pretreatment or contamination", "equation": "Si (deep) + In (shallow) → Si (shallow) + In (deep)", "surface": "InP(110): unreconstructed, and the face of cleavage rather than the usual one of growth. It is clean.", "series": [{"series": "surface segregation, as the face changes (dopant: Si; its sublattice: cation sites; crystal: InP; cover: none)", "what_changes": "the face", "here": "(110)"}, {"series": "surface segregation, as the dopant changes (its sublattice: cation sites; crystal: InP; face: (110); cover: none)", "what_changes": "the dopant", "here": "Si"}, {"series": "surface segregation, as the crystal changes (dopant: Si; its sublattice: cation sites; face: (110); cover: none)", "what_changes": "the crystal", "here": "InP"}, {"series": "surface segregation, as its sublattice changes (dopant: Si; crystal: InP; face: (110); cover: none)", "what_changes": "its sublattice", "here": "cation sites"}], "method": {"slab": "The slab has 9 atomic layers, and was built at the bulk's r²SCAN+rVV10 lattice constants. Its lowest layer is held, as is the underside's ending of H. The top's reconstruction and cover were chosen, and weren't tested against others. The dopant was relaxed from the lattice's sites, and from those with four neighbours in the lattice also with one bond stretched. No other form, such as an interstitial, was searched for. For this record DFT relaxed all but the 24 held atoms of the slab's 120 (In₅₃SiP₅₄H₁₂), in a periodic cell of 12.49 by 11.77 Å at 90° (1.47 nm²) that is 30 Å high.", "dft": "Plane-wave PAW DFT in our DFT code, with a cutoff of 510 eV (around which the plane waves fade out), a 2×2 mesh of k-points shifted from Γ by 0.5 and 0.5 of a step, Gaussian smearing of 0.02 eV and a dipole correction. Structures were converged on r²SCAN+rVV10's own forces, to 0.03 eV/Å unless a doubt says otherwise, by our optimiser, in which a learned potential only chooses the next point. Each energy is then a single point with a search for lower electronic states, magnetic ones included. The values in HSE06-D3(BJ), rev-vdW-DF2 and RPBE are such single points on r²SCAN+rVV10's structures, and not those methods' own minima or saddles. RPBE has no dispersion term, so can put a state that dispersion binds, as it does a large adsorbed molecule, far too high. The values on a finer k-mesh are single points on the same structures.", "search": "Each slab was relaxed by DFT from the built lattice, with no search for rebuilt forms, so a lower form may exist.", "warnings": "The optimiser's points go through the program's interface for dynamics, which can warn of a trajectory's energy whenever the search jumps to an unrelated structure. A real change of electronic state at a given structure shows against its single point, and is then listed as a doubt."}, "known_errors": ["This sort of step missed our check against measurements. Against 6 measured segregation enthalpies on Si(001) and Ge(001), r²SCAN+rVV10 was off by 0.29 eV on average (53% of their mean size), and too low in 4. On the same structures the error was 0.30 eV (53%) in HSE06-D3(BJ), 0.26 eV (47%) in rev-vdW-DF2, 0.28 eV (51%) in RPBE. Of 9 differences over 0.3 eV between those cases, r²SCAN+rVV10 had the right sign in 8, and was off by 0.39 eV (72%) on average. The references are all one laboratory's, from growth that may not have reached equilibrium, and no compound was checked.", "On our structures, mostly of non-metals, VASP's single points repeated 133 of r²SCAN+rVV10's barriers to 0.008 eV on average (1% of their mean size), and 159 reaction energies to 0.012 eV (1%). A finer k-mesh moved such values by under 0.01 eV on average (under 1%), and by 0.17 eV at most.", "Segregation energies can depend more on the k-mesh than that average, where the dopant gives a carrier. A dopant can also give its carrier to the surface's own states, and its energy then needn't have levelled off by the deep reference's layer.", "Energies are electronic ones, extrapolated to no smearing, with no zero-point, thermal or entropy terms and no spin–orbit coupling. They hold for this slab and coverage, and the slab's size wasn't varied for this case."], "doubts": ["Some of these results are doubtful; see the notes after them."], "values": [{"quantity": "segregation energy to the top atomic layer", "definition": "The neutral slab's energy with the Si atom there, less that with it in the sixth atomic layer, so it's negative where the shallower site is favoured. There is one Si atom to 147 Å² of the face, so neither state is the dilute bulk's. A state whose carrier was spread out was also relaxed from the structure and moments of one in which it's trapped.", "eV": {"r²SCAN+rVV10": -0.83, "HSE06-D3(BJ)": -0.94, "rev-vdW-DF2": -0.47, "RPBE": -0.58, "r²SCAN+rVV10 on a finer k-mesh": -0.63}, "agreement": "The slab's 3 methods with dispersion agree on the sign, and span 0.47 eV, or 57% of r²SCAN+rVV10's value. RPBE, without dispersion, has the same sign as r²SCAN+rVV10."}, {"quantity": "segregation energy to the second atomic layer", "definition": "As for the value before, at this site.", "eV": {"r²SCAN+rVV10": -0.7, "HSE06-D3(BJ)": -0.75, "rev-vdW-DF2": -0.48, "RPBE": -0.55, "r²SCAN+rVV10 on a finer k-mesh": -0.5}, "agreement": "The slab's 3 methods with dispersion agree on the sign, and span 0.27 eV, or 39% of r²SCAN+rVV10's value. RPBE, without dispersion, has the same sign as r²SCAN+rVV10."}, {"quantity": "segregation energy to the third atomic layer", "definition": "As for the value before, at this site.", "eV": {"r²SCAN+rVV10": -0.46, "HSE06-D3(BJ)": -0.46, "rev-vdW-DF2": -0.31, "RPBE": -0.4, "r²SCAN+rVV10 on a finer k-mesh": -0.26}, "agreement": "The slab's 3 methods with dispersion agree on the sign, and span 0.15 eV, or 33% of r²SCAN+rVV10's value. RPBE, without dispersion, has the same sign as r²SCAN+rVV10."}, {"quantity": "segregation energy to the fourth atomic layer", "definition": "As for the value before, at this site.", "eV": {"r²SCAN+rVV10": -0.19, "HSE06-D3(BJ)": -0.25, "rev-vdW-DF2": -0.05, "RPBE": -0.03, "r²SCAN+rVV10 on a finer k-mesh": -0.12}, "agreement": "The slab's 3 methods with dispersion agree on the sign, and span 0.20 eV, or 105% of r²SCAN+rVV10's value."}], "notes": ["HSE06-D3(BJ)'s values are less sure, since the program warned of the state “Si in the fourth atomic layer” and the state “Si in the sixth atomic layer” (gap may close)."], "states": {"about": "All of these are r²SCAN+rVV10's, unless a key names another method. An atom's number is its place in the cell, and a bonded neighbour is any atom within about 1.3 times the sum of the covalent radii, which at a saddle can be a mere contact. Atoms' moments are Hirshfeld's. A slab's gap and edges are those of the whole thin slab at its k-points, surface states and underside included, so they aren't the material's own. Those points omit Γ, so they can overstate even the slab's gap, and serve only to compare states. The dipole is the whole cell's, and is positive where its positive end is on top.", "each": [{"state": "Si in the top atomic layer", "formula": "In₅₃SiP₅₄H₁₂", "forms_relaxed_by_dft": 1, "bonded_neighbours_Å": {"Si8": "P20 2.26, P4 2.27, P5 2.27"}, "bader_charges_e": {"Si8": 1.45}, "moments_muB": {"cell": 1.0, "Si8": 0.53}, "gap_eV": {"r²SCAN+rVV10": 1.03, "HSE06-D3(BJ)": 1.32}, "band_edges_from_the_vacuum_eV": {"r²SCAN+rVV10": {"highest_filled": -4.91, "lowest_empty": -3.88}, "HSE06-D3(BJ)": {"highest_filled": -5.03, "lowest_empty": -3.71}}, "dipole_e_Å": -0.07, "positions_Å": "P4 2.34 4.39 24.16; P5 5.98 4.39 24.16; Si8 4.16 5.68 23.73; P20 4.16 7.15 22.01"}, {"state": "Si in the second atomic layer", "formula": "In₅₃SiP₅₄H₁₂", "forms_relaxed_by_dft": 2, "bonded_neighbours_Å": {"Si16": "P4 2.21, P13 2.31, P28 2.31, P14 2.33"}, "bader_charges_e": {"Si16": 1.97}, "moments_muB": {"cell": 1.0, "In7": 0.5}, "gap_eV": {"r²SCAN+rVV10": 0.74, "HSE06-D3(BJ)": 0.97}, "band_edges_from_the_vacuum_eV": {"r²SCAN+rVV10": {"highest_filled": -4.54, "lowest_empty": -3.8}, "HSE06-D3(BJ)": {"highest_filled": -4.57, "lowest_empty": -3.61}}, "dipole_e_Å": -0.15, "positions_Å": "P4 2.06 3.90 23.87; P13 0.18 1.56 21.86; P14 3.99 1.54 21.84; Si16 2.08 2.87 21.92; P28 2.08 4.20 20.03"}, {"state": "Si in the third atomic layer", "formula": "In₅₃SiP₅₄H₁₂", "forms_relaxed_by_dft": 2, "bonded_neighbours_Å": {"Si32": "P20 2.26, P44 2.31, P29 2.31, P28 2.31"}, "bader_charges_e": {"Si32": 1.92}, "moments_muB": {"cell": 1.0, "In8": 0.46}, "gap_eV": {"r²SCAN+rVV10": 0.67, "HSE06-D3(BJ)": 0.89}, "band_edges_from_the_vacuum_eV": {"r²SCAN+rVV10": {"highest_filled": -4.54, "lowest_empty": -3.87}, "HSE06-D3(BJ)": {"highest_filled": -4.57, "lowest_empty": -3.68}}, "dipole_e_Å": -0.29, "positions_Å": "P20 4.16 7.08 21.72; P28 2.28 4.48 19.90; P29 6.04 4.48 19.90; Si32 4.16 5.82 19.84; P44 4.16 7.13 17.95"}, {"state": "Si in the fourth atomic layer", "formula": "In₅₃SiP₅₄H₁₂", "forms_relaxed_by_dft": 3, "bonded_neighbours_Å": {"Si40": "P28 2.28, P52 2.30, P37 2.31, P38 2.31"}, "bader_charges_e": {"Si40": 1.95}, "moments_muB": {"cell": 1.0}, "gap_eV": {"r²SCAN+rVV10": 0.14, "HSE06-D3(BJ)": 0.26}, "band_edges_from_the_vacuum_eV": {"r²SCAN+rVV10": {"highest_filled": -3.99, "lowest_empty": -3.85}, "HSE06-D3(BJ)": {"highest_filled": -3.91, "lowest_empty": -3.65}}, "dipole_e_Å": -0.35, "positions_Å": "P28 2.08 4.16 19.68; P37 0.19 1.55 17.78; P38 3.97 1.55 17.78; Si40 2.08 2.88 17.79; P52 2.08 4.20 15.90"}, {"state": "Si in the sixth atomic layer", "formula": "In₅₃SiP₅₄H₁₂", "forms_relaxed_by_dft": 3, "bonded_neighbours_Å": {"Si64": "P52 2.32, P62 2.33, P61 2.33, P76 2.33"}, "bader_charges_e": {"Si64": 1.66}, "moments_muB": {"cell": 1.0}, "gap_eV": {"r²SCAN+rVV10": 0.03, "HSE06-D3(BJ)": 0.04}, "dipole_e_Å": -0.26, "positions_Å": "P52 2.08 4.19 15.52; P61 0.17 1.52 13.65; P62 3.99 1.52 13.65; Si64 2.08 2.85 13.63; P76 2.08 4.20 11.72"}]}, "notes_on_the_results": {"doubts": ["In the deep reference the dopant's carrier is spread out, while with the dopant in some shallower sites it's trapped on one other atom. Those values include that trapping, which a hybrid tends to favour.", "The repeat by r²SCAN+rVV10 on a finer k-mesh moves the segregation energy to the top atomic layer, segregation energy to the second atomic layer and segregation energy to the third atomic layer by over 0.15 eV."]}, "run_times": ["r²SCAN+rVV10 relaxation in our DFT code, with the learned potential PET-MAD choosing the steps, 11 runs (120 atoms): 601 to 2,719 s each on 16 vCPUs (AMD EPYC, Intel Xeon).", "r²SCAN+rVV10 single point in our DFT code, with a search for lower electronic states, 11 runs (120 atoms): 309 to 743 s each on 16 vCPUs (AMD EPYC, Intel Xeon, Intel Xeon 6975P-C).", "rev-vdW-DF2 single point in our DFT code, with a search for lower electronic states, 5 runs (120 atoms): 234 to 404 s each on 16 vCPUs (AMD EPYC, AMD EPYC 9755, Intel Xeon, Intel Xeon 6975P-C).", "RPBE single point in our DFT code, with a search for lower electronic states, 5 runs (120 atoms): 148 to 356 s each on 16 vCPUs (AMD EPYC, AMD EPYC 9755, Intel Xeon).", "HSE06-D3(BJ) single point in our DFT code, with a search for lower electronic states (120 atoms): 896 s on 32 vCPUs (AMD EPYC 9755).", "r²SCAN+rVV10 single point in our DFT code, with a search for lower electronic states, 5 runs (120 atoms): 357 to 1,046 s each on 60 vCPUs (AMD EPYC).", "HSE06-D3(BJ) single point in our DFT code, with a search for lower electronic states, 4 runs (120 atoms): 29 to 34 s each on one H100."]}